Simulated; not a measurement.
{"property": "capture of carriers at a defect's level", "host": "monoclinic HfO₂", "formula": "HfO2", "space_group": "P2_1/c", "defect": "Ti on a site of Hf next to an interstitial N", "symbol": "Ti_Hf–N_i", "level": "(+1/0)", "method": "Every value is calculated by DFT, and not measured, in our plane-wave PAW DFT code. Each is under its method's name: the screened hybrid HSE06; DD-r²SCAN, which is r²SCAN with a share of 1/ε∞ = 0.22 of unscreened exact exchange; the middle-range hybrid HISS; or plain r²SCAN, whose gap is too narrow. The cell has 144 sites, on r²SCAN's lattice, with one mean-value k-point and smooth cutoffs centred on 510 eV (HSE06 and HISS) and 540 eV (DD-r²SCAN and r²SCAN). Each charge's start came from a search of many sites, shapes and spins in r²SCAN and HSE06, on an earlier build. HSE06 relaxed those starts. To find two states that a downhill path joins, one charge's structure is then given the other charge and relaxed. Each method relaxed both states at those spins, and followed each along the line through the minima, with closed shells kept unpolarised. Lower electronic states were searched for at both minima's structures, and not at the other points. The points take a looser SCF tolerance than the default, which moved a test's energy by under 0.2 meV. Where the carrier leaves its orbital on the defect, the difference of the two curves is extended as a straight line. Levels have Kumagai and Oba's correction (Phys. Rev. B 89, 195205), and count from that method's own band edges. The ions beyond the cell are added, as a second vibration that a point charge displaces, to the relaxation energies, Huang–Rhys factors, light, barriers and cross-sections. Cross-sections follow Alkauskas, Yan and Van de Walle (Phys. Rev. B 90, 075202), on each method's anharmonic curves. All take HSE06's electron–phonon coupling with the bands within 26 meV of the edge, uncorrected for the cell's charge, and a point charge's Sommerfeld factor at HSE06's harmonic mean mass. That analysis is by our own code. There is no spin–orbit coupling, dispersion term, vibrational entropy or narrowing of the gap by vibrations.", "lab_check": {"result": "This kind missed most of the marks that were set before it was compared with measurements. Only its levels passed. The figures are HSE06's, mostly for Si, Ge and GaN, and no gate oxide or silicon nitride was checked.", "levels": "Passed in HSE06 and DD-r²SCAN, and missed in the other two. 55 of 57 were found, and missed by 0.13 eV on average (10% of the gap), and by up to 0.67. DD-r²SCAN's missed by 0.13, HISS's by 0.18 and r²SCAN's by 0.28. Differences within a host missed by 0.14 eV, which is 90% of their mean size, though those over 0.2 eV had the right sign in 93% of pairs. The only three in oxides (Ga₂O₃ and ZnO) were all about 0.4 eV too shallow (34 to 71% of their depth). HSE06's gaps of GaN and AlN are 8% too narrow, and the other hybrids' 5 to 16% too wide. Oxides' gaps may be further off.", "relaxation_energies": "Missed. 20 were too large by 0.17 eV on average (53% of the measured mean), as an offset and not a factor, and the other hybrids' were larger still. In GaN about 0.07 eV of that comes from how the measured ones are defined. Changes within a host were good to 28%, and those over 0.1 eV had the right sign in 96% of pairs. Ten phonon energies were 37% too low, largely as they leave out the ions beyond the cell.", "light": "Missed. All 16 energies were too low, by 0.45 eV on average (17%; DD-r²SCAN's missed by 12% and HISS's by 11%) and by up to 1.3 in ZnO, though changes over 0.2 eV within a host all had the right sign. Ten widths in GaN were within 11% on average, but their order was unreliable.", "cross_sections": "Missed badly. 30 of 44 got a value. The 16 that release under three times their relaxation energy were off by a median factor of 10, and by up to 10⁵. The other 14 were off by a median factor of about 6,000, and by up to 10¹⁰ or more, nearly all too low, as were all 7 at attractive centres.", "barriers": "Missed. The cross-sections' own had a value for only 11, which missed by 0.02 eV on average, or as much as their size. Of the 16 classical barriers on the curves, 8 were under 0.1 eV, and the rest were 0.12 to 2.3 eV. So a high barrier or a small cross-section here doesn't show that the real capture is slow."}, "known_error": "A random sample, of 69 levels of 25 defects, was repeated in HSE06 in a cell about twice as large, at one k-point. In gaps over 2 eV the levels moved by 0.3% of the gap on average, the relaxation energies by 1.5% of their mean and the barriers by 5% of theirs. In narrower gaps those were 1.3%, 7% and 27%, the last mostly in a few cases. Cross-sections typically moved under twofold, but at worst by over 10⁵ (in Ge). By the later, fuller set of those repeats, about one in nine distances between the minima, and one in seven Huang–Rhys factors, moved by 10% or more. Searching 26 crossings in all coordinates changed their barriers by about 20% of their mean, and lowered 5 by over 0.1 eV. In a small cell, VASP's HSE06 repeated 172 sums of the two relaxation energies to 0.3% of their mean in the wider gaps, and to 0.5% in the narrower. In one more it ended in another electronic state, and was 55% higher. A barrier that rests on an extended curve is rough. Searching 61 defects again, with three times the random moves, found a lower state at 7 of their 183 stable charges (4%).", "definitions": "Q is the mass-weighted distance along the straight line from the higher charge's minimum (x = 0) to the lower's (x = 1). A charge's relaxation energy is its energy at the other's structure above its own minimum. Its phonon energy is from the cell's curvature along Q about that minimum, and its Huang–Rhys factor counts the phonons in its relaxation. A barrier on the curves is the least classical energy at which the two states meet, with the carrier at its band's edge. Tunnelling or a crossing off the line can make a real activation energy far lower, and a repulsive centre's field adds to it. Marcus's is (released − λ)²/4λ, for the mean relaxation energy λ, where the two are within twofold. A capture is inverted if it releases more than the final charge's relaxation energy. Light's energies are vertical ones, between the level and that band's edge. They're given where they lie in the gap and both charges keep the carrier on the defect, and don't show that it glows. A width is at half height, for a Gaussian. It takes one vibration along the line for all those in the cell, and so is narrower than they would give wherever soft and stiff ones both take part. A cross-section is for direct capture by many phonons alone, into one final structure, and is the coefficient over √(3kT/m), with the density-of-states mass. It leaves out capture through excited or hydrogen-like states, other vibrations, Auger capture and light, so a real one can be far larger. The carrier is taken to be in its band, though many oxides trap holes by themselves. A host's atom between the sites, with an empty site beside it, has sometimes just swung aside by about 1 Å, with its bonds whole. A small v is a vacancy.", "notes_with_values_in_HSE06_unless_they_name_another_method": ["In this host HSE06 traps a hole with no defect, about 0.11 eV from its band's edge. So a defect binds one only by as much as its level is deeper than that.", "Some of these results are doubtful; see the notes after them."], "band_gap_eV": {"HSE06": 5.72, "DD-r²SCAN": 6.58, "HISS": 6.58, "r²SCAN": 4.59}, "level_above_valence_band_eV": {"HSE06": 1.74, "DD-r²SCAN": 2.03, "HISS": 2.14, "r²SCAN": 1.1}, "distance_between_the_minima_u½Å": {"HSE06": 2.55, "DD-r²SCAN": 2.58, "HISS": 2.64, "r²SCAN": 2.42}, "longest_move_of_an_atom_Å": {"HSE06": 0.2, "DD-r²SCAN": 0.21, "HISS": 0.21, "r²SCAN": 0.19}, "part_of_each_relaxation_energy_from_ions_beyond_the_cell_eV": 0.28, "states": [{"charge": 1, "net_spin_μB": 0, "structure_in_HSE06": "One O lies between the sites, with 1 N at 1.22 Å, 1 Ti at 2.01 Å, 6 O at 2.21 to 2.84 Å and 3 Hf at 2.77 to 2.87 Å. One Ti lies on a 7-fold site of Hf, with 7 O at 1.99 to 2.40 Å and 1 N at 2.08 Å. One N lies 0.37 Å from a 3-fold site of O, with 1 O at 1.22 Å, 1 Ti at 2.08 Å and 2 Hf at 2.29 to 2.67 Å.", "relaxation_energy_eV": {"HSE06": 1.25, "DD-r²SCAN": 1.3, "HISS": 1.42, "r²SCAN": 1.02}, "phonon_energy_meV": {"HSE06": 37, "DD-r²SCAN": 38, "HISS": 39, "r²SCAN": 35}, "Huang_Rhys_factor": {"HSE06": 29.0, "DD-r²SCAN": 30.0, "HISS": 33.0, "r²SCAN": 24.0}}, {"charge": 0, "net_spin_μB": 1, "structure_in_HSE06": "One O lies between the sites, with 1 N at 1.31 Å, 1 Ti at 1.94 Å, 6 O at 2.35 to 2.77 Å and 3 Hf at 2.54 to 2.92 Å. One Ti lies on a 7-fold site of Hf, with 7 O at 1.94 to 2.54 Å and 1 N at 2.03 Å. One N lies on a 3-fold site of O, with 1 O at 1.31 Å, 1 Ti at 2.03 Å and 2 Hf at 2.24 to 2.45 Å.", "relaxation_energy_eV": {"HSE06": 1.31, "DD-r²SCAN": 1.34, "HISS": 1.4, "r²SCAN": 1.16}, "phonon_energy_meV": {"HSE06": 36, "DD-r²SCAN": 36, "HISS": 36, "r²SCAN": 34}, "Huang_Rhys_factor": {"HSE06": 32.0, "DD-r²SCAN": 33.0, "HISS": 34.0, "r²SCAN": 29.0}}], "electron_capture": {"reaction": "Ti_Hf–N_i(+1) + e⁻ → Ti_Hf–N_i(0)", "centre": "attractive", "energy_released_eV": {"HSE06": 3.98, "DD-r²SCAN": 4.55, "HISS": 4.44, "r²SCAN": 3.49}, "Marcus's_barrier_eV": {"HSE06": 1.43, "DD-r²SCAN": 1.98, "HISS": 1.63, "r²SCAN": 1.32}, "emitted_light_eV": {"HSE06": 2.67, "DD-r²SCAN": 3.21, "HISS": 3.04, "r²SCAN": 2.33}, "its_width_at_0_K_eV": {"HSE06": 0.58, "DD-r²SCAN": 0.58, "HISS": 0.59, "r²SCAN": 0.56}, "absorbed_light_that_frees_the_carrier_eV": {"HSE06": 5.22, "DD-r²SCAN": 5.85, "HISS": 5.86, "r²SCAN": 4.51}, "doubts_on_the_cross_section": "In HSE06 the capture releases over three times its relaxation energy, where one vibration gives far too little, and other routes usually take over. An attractive centre often captures much faster through its hydrogen-like states.", "direct_multiphonon_cross_section_at_300_K_cm²": {"HSE06": "under 1e-24", "DD-r²SCAN": "under 1e-24", "HISS": "under 1e-24", "r²SCAN": "under 1e-24"}, "in_HSE06": {"coupling_eV_per_u½Å": 0.012, "coupling_taken_at": "Ti_Hf–N_i(0)", "Sommerfeld_factor_at_300_K": 10.0}}, "hole_capture": {"reaction": "Ti_Hf–N_i(0) + h⁺ → Ti_Hf–N_i(+1)", "centre": "neutral", "energy_released_eV": {"HSE06": 1.74, "DD-r²SCAN": 2.03, "HISS": 2.14, "r²SCAN": 1.1}, "barrier_on_the_curves_eV": {"HSE06": 0.06, "r²SCAN": 0.0}, "Marcus's_barrier_eV": {"HSE06": 0.04, "DD-r²SCAN": 0.1, "HISS": 0.09, "r²SCAN": 0.0}, "emitted_light_eV": {"HSE06": 0.5, "DD-r²SCAN": 0.73, "HISS": 0.72, "r²SCAN": 0.07}, "its_width_at_0_K_eV": {"DD-r²SCAN": 0.55}, "absorbed_light_that_frees_the_carrier_eV": {"HSE06": 3.05, "DD-r²SCAN": 3.37, "HISS": 3.54, "r²SCAN": 2.25}, "doubts_on_the_cross_section": "With the coupling at Ti_Hf–N_i(0) instead, HSE06 gives 1.1e-18 cm².", "direct_multiphonon_cross_section_at_300_K_cm²": {"HSE06": 2.5e-15, "DD-r²SCAN": 5.5e-16, "HISS": 8.6e-16, "r²SCAN": 1e-14}, "its_range_among_the_hybrids_in_decades": 0.7, "in_HSE06": {"coupling_eV_per_u½Å": 0.021, "coupling_taken_at": "Ti_Hf–N_i(+1)", "Sommerfeld_factor_at_300_K": 1.0, "coefficient_at_300_K_cm³_per_s": 1.6e-08, "cross_section_cm²": {"150 K": 2.5e-15, "450 K": 2.7e-15}, "its_activation_energy_near_300_K_eV": 0.0}}, "agreement_between_methods": {"the_level_lies": {"in the gap's lower half": "HSE06, DD-r²SCAN, HISS and r²SCAN"}, "the_lower_barrier_on_the_curves_is": {"the hole's": "HSE06, DD-r²SCAN, HISS and r²SCAN"}, "the_electron's_capture_is": {"inverted": "HSE06, DD-r²SCAN, HISS and r²SCAN"}, "the_hole's_capture_is": {"inverted": "HSE06, DD-r²SCAN, HISS and r²SCAN"}, "range_of_λ_among_the_hybrids_as_percent_of_its_mean": 10}, "atoms_in_HSE06": {"orbital_that_takes_the_carrier": "By Löwdin's projections at x = 0.5 and one k-point, which can make like atoms differ, it has 45% on N1 (mostly p) and 30% on O1 (mostly p), and 1% on the half of the atoms that is furthest from the defect.", "bonds_and_near_distances_that_change_most_Å_from_+1_to_0": ["Hf2–O1 2.771 → 2.544", "Hf2–N1 2.672 → 2.447", "O7–Ti1 2.399 → 2.540", "O3–Ti1 1.997 → 2.095", "O1–N1 1.219 → 1.309", "O4–Ti1 2.016 → 2.096"], "columns": "atom | place at x = 0, in Å from the defect's middle | move to x = 1, in Å | moments at x = 0 and 1, in μB | Bader charges likewise", "nearest_atoms": ["N1 | -0.33 0.86 -0.05 | 0.07 0.08 0.11 | 0.00 0.48 | -0.16 -0.54", "O1 | -0.61 -0.14 0.60 | 0.11 0.00 0.17 | 0.00 0.34 | -0.54 -0.66", "Ti1 | 0.94 -0.72 -0.55 | -0.12 0.04 -0.01 | 0.00 -0.02 | 2.36 2.34", "O2 | -0.70 -1.80 -0.86 | -0.03 0.00 -0.02 | 0.00 0.01 | -1.26 -1.28", "O3 | 1.93 -2.06 -1.64 | 0.00 -0.02 0.00 | 0.00 0.00 | -1.36 -1.38", "O4 | 1.53 -1.98 0.91 | -0.01 0.00 0.02 | 0.00 0.00 | -1.37 -1.38", "O6 | 0.10 0.08 -2.25 | 0.04 -0.06 -0.10 | 0.00 0.02 | -1.28 -1.31", "Hf1 | -2.21 2.17 -0.02 | 0.06 -0.03 0.01 | 0.00 0.03 | 2.72 2.73", "O7 | 1.88 0.55 1.26 | 0.11 0.03 0.05 | 0.00 0.01 | -1.39 -1.38", "O8 | -0.77 0.22 2.98 | -0.06 0.07 0.12 | 0.00 0.02 | -1.33 -1.34", "Hf2 | 0.48 1.71 2.35 | -0.03 -0.05 -0.07 | 0.00 0.04 | 2.74 2.75", "O9 | -1.27 -2.42 1.88 | -0.01 -0.01 0.01 | 0.00 0.00 | -1.35 -1.35", "O10 | -3.15 0.56 1.23 | 0.00 -0.01 0.00 | 0.00 0.00 | -1.40 -1.41"]}, "curves_in_HSE06": {"columns": "x | Q in u½Å | the cell's energy in eV above its own minimum, of Ti_Hf–N_i(+1) | of Ti_Hf–N_i(0). Brackets mark a point that the curve leaves out, as one charge's electrons are changing their state there or before it, and a dash one that wasn't obtained.", "points": ["-1.46 | -3.71 | 2.611 | 6.391", "-1.09 | -2.77 | 1.411 | 4.604", "-0.73 | -1.85 | 0.612 | 3.131", "-0.37 | -0.94 | 0.151 | 1.940", "0.00 | 0.00 | 0.000 | 1.024", "0.25 | 0.64 | 0.066 | 0.571", "0.50 | 1.27 | 0.256 | 0.251", "0.75 | 1.91 | 0.559 | 0.062", "1.00 | 2.55 | 0.961 | 0.000", "1.37 | 3.50 | 1.712 | 0.137", "1.79 | 4.55 | 2.665 | 0.596", "2.21 | 5.63 | (3.665) | 1.396", "2.66 | 6.78 | – | 2.596"]}, "host_crystal": {"primitive_cell_Å": ["5.1136 0.0000 -0.0068", "0.0000 5.1816 0.0000", "-0.8647 0.0000 5.2237"], "supercell_matrix": [[-1, 2, -1], [1, 2, 1], [2, -1, -1]], "nearest_image_Å": 12.4, "means_over_directions_in_r²SCAN": {"optical_permittivity": 4.55, "static_permittivity": 17.6, "mean_longitudinal_optical_phonon_meV": 83}, "masses_of_one_band_and_valley_in_HSE06": {"electron": {"density_of_states": 1.6, "harmonic_mean": 1.3}, "hole": {"density_of_states": 3.1, "harmonic_mean": 2.7}}}, "notes_on_the_results": {"notes_with_values_in_HSE06_unless_they_name_another_method": ["This Ti_Hf–N_i(+1) lies 1.07 eV above the lowest that was found at that charge, and so is metastable. The level between the two charges' lowest states is at 2.81 eV from the valence band's edge.", "At the other charge's structure Ti_Hf–N_i(+1) has a lower electronic state than the one whose values are given: by 0.07 eV in DD-r²SCAN (net spin 0 μB) and 0.06 eV in HISS (net spin 0 μB).", "Ti_Hf–N_i(0) is never the lowest charge (a negative U), by at least 0.13 eV: +1 and -1 are equal at 2.68 eV from the valence band's edge."]}, "run_times": ["HSE06 relaxation and search for lower electronic states in our DFT code, 4 runs (145 atoms): 34 to 61 s each on one H100.", "HSE06 in our DFT code: both charges' relaxations, the points of both curves, and the searches for lower electronic states (145 atoms): 336 s on one H100.", "HSE06 relaxation of the perfect supercell, and band edges in the primitive cell, in our DFT code (144 atoms): 19 s on one H200.", "HSE06 electron–phonon couplings with the band edges in our DFT code (145 atoms): 170 s on one H100.", "DD-r²SCAN in our DFT code: both charges' relaxations, the points of both curves, and the searches for lower electronic states (145 atoms): 427 s on one H100.", "DD-r²SCAN relaxation of the perfect supercell, and band edges in the primitive cell, in our DFT code (144 atoms): 17 s on one H200.", "HISS in our DFT code: both charges' relaxations, the points of both curves, and the searches for lower electronic states (145 atoms): 511 s on one H100.", "HISS relaxation of the perfect supercell, and band edges in the primitive cell, in our DFT code (144 atoms): 49 s on one H200.", "r²SCAN in our DFT code: both charges' relaxations, the points of both curves, and the searches for lower electronic states (145 atoms): 1,748 s on 32 vCPUs (AMD EPYC 9755).", "r²SCAN relaxation of the perfect supercell, and band edges in the primitive cell, in our DFT code (144 atoms): 20 s on 32 vCPUs (AMD EPYC)."]}